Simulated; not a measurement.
{"formula": "Li3Sc2(PO4)3", "space_group": "P2_1/c", "property": "refractive index and optical absorption", "method": {"name": "r²SCAN by independent particles, moved to HSE06's gap, without excitons, local fields, phonons or spin–orbit coupling", "program": "dft", "known_error": "In our tests on 54 crystals with direct gaps over 1.2 eV, it missed the refractive index measured below the gap by 3% on average, while Abbe numbers were about a quarter too high, and absorption near the edge was often only half the measured."}, "notes": ["The onsets share the error of HSE06's gap. In our tests on 19 crystals other than halides to which it gave over 6 eV, HSE06 missed the measured gap, mostly an edge of absorption, by 0.65 eV on average, and was usually too narrow.", "Coordinates of k are in the reciprocal axes of the conventional cell.", "The remaining notes are on the crystal's structure and ground state.", "The gap in r²SCAN is typically 20 to 30% too narrow, by our tests."], "structure": {"cell": {"a": 8.876, "b": 8.803, "c": 15.15, "beta": 126.01}, "sites": [["Li", "4e", 0.1102, 0.2308, 0.3211], ["Li", "4e", 0.2745, 0.0837, 0.1998], ["Li", "4e", 0.3337, 0.7053, 0.2572], ["Sc", "4e", 0.1487, 0.5473, 0.3929], ["Sc", "4e", 0.3521, 0.5345, 0.1067], ["P", "4e", 0.027, 0.2454, 0.9899], ["P", "4e", 0.2465, 0.5962, 0.8475], ["P", "4e", 0.4465, 0.1151, 0.8464], ["O", "4e", 0.028, 0.1369, 0.0701], ["O", "4e", 0.0949, 0.1637, 0.9295], ["O", "4e", 0.1133, 0.0289, 0.2686], ["O", "4e", 0.1551, 0.7448, 0.31], ["O", "4e", 0.1612, 0.1257, 0.5571], ["O", "4e", 0.1712, 0.6969, 0.0971], ["O", "4e", 0.2627, 0.0951, 0.8341], ["O", "4e", 0.3089, 0.562, 0.9621], ["O", "4e", 0.3866, 0.5942, 0.5346], ["O", "4e", 0.4088, 0.6007, 0.8361], ["O", "4e", 0.4512, 0.2241, 0.3082], ["O", "4e", 0.457, 0.5089, 0.2774]], "relaxed_in": "r²SCAN", "starting_structure": "a calculated one from the Materials Project"}, "values": {"refractive_index_at_long_wavelengths": 1.62, "electronic_permittivity": 2.64, "refractive_index_at_589_nm": 1.64, "refractive_index_at_589_nm_by_polarisation": {"along b": 1.63, "at 20° from a": 1.64, "at 56° from c": 1.65}, "birefringence_at_long_wavelengths": 0.013, "birefringence_at_589_nm": 0.014, "abbe_number": 61, "onset_of_direct_absorption_at_1_per_μm_eV": 7.12, "onset_above_band_gap_eV": 0.14, "onset_of_direct_absorption_at_10_per_μm_eV": 7.27, "direct_absorption_at_589_nm_per_μm": 0, "efficiency_of_an_ideal_solar_cell_0.5_μm_thick_by_direct_absorption_percent": 0.0}, "ground_state": {"method": "r²SCAN", "program": "dft", "energy_above_hull_meV_per_atom": 19, "magnetic_order": "none"}, "notes_on_the_results": {"notes": ["Every transition is moved up by 1.49 eV, which makes the least direct gap 7.01 eV, as in HSE06. The band gap in HSE06 is 6.98 eV, and without phonons nothing is absorbed between the two.", "The transition across r²SCAN's least direct gap, at a point near k = (0, 0.11, 0), is forbidden or nearly so: its Kane energy 2|p|²/m is under 0.01 eV. The first transition at that point whose mean Kane energy is 1 eV or more lies 0.43 eV higher.", "The polarisations' onsets lie close together: their spread, from where one reaches 1 per μm to where all do, is 0.05 eV.", "Up to 14 eV, the mean ε₂, smoothed by 0.1 eV, has peaks of 2.8 at 7.7 eV, 2.3 at 9.6 eV and 2.3 at 10.9 eV."]}, "run_times": {"this_property": ["HSE06 single point with band energies (80 atoms, 8 k-points, bands at 6 k-points): 40 s on 32 vCPUs (AMD EPYC).", "r²SCAN single point with independent-particle optics (80 atoms, 24 k-points, 12-point k-mesh for the optics, 505 bands, k·p interpolation between the k-points): 97 s on 16 vCPUs (AMD EPYC).", "r²SCAN single point with independent-particle optics (80 atoms, 24 k-points, 1 k-point for the optics, 191 empty bands): 81 s on 16 vCPUs (Intel Xeon).", "Together these used 69 vCPU-minutes."]}}